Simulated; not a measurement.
{"property": "formation energy and charge levels of a defect in a 2D semiconductor or insulator", "host": "monolayer MoTe₂ (2H)", "formula": "MoTe2", "defect": "an interstitial of Co inside the layer", "symbol": "Co_i", "series": ["Interstitials in monolayer MoTe₂, with what is put in changing", "Monolayers with Co as an interstitial, with the host changing"], "method": "Plane-wave PAW DFT in our DFT code, on a free-standing monolayer that repeats only in its plane, with no symmetry and no vibrations. r²SCAN+rVV10 made 104 rough relaxations in a cell of 36 sites at one k-point, from different sites, remade bonds, random moves and net spins, and from the lowest neutral shapes among 120 relaxations in the learned potential PET-MAD and in another. r²SCAN+rVV10 relaxed the lowest few at each charge in the main cell of 108 sites at Γ, and HSE06, which has no dispersion here, relaxed the lowest few of those, and each charge's shape at the next. r²SCAN+rVV10 also tried HSE06's lowest. rev-vdW-DF2 relaxed only r²SCAN+rVV10's lowest, or failing that HSE06's. Each of these three functionals has its own lattice, which is held. Forces were brought under 0.025 eV/Å. The charges from −2 to +2 were tried. The screened hybrid is a single point on HSE06's structure. It is r²SCAN with a share of exact exchange that follows the sheet's calculated screening, from 5% at short range to 100% at long range. Spin–orbit coupling is only in the values that name it, which are single points with any moment along the normal. Each listed charge's lowest state in the main cell was tested by our DFT code's search for lower electronic states. A charged cell is corrected to a lone defect by our own form of the dielectric-slab correction (after Komsa and others, Phys. Rev. X 4, 031044), with r²SCAN+rVV10's static polarisabilities and the far atoms' potentials.", "lab_check_and_known_error": "This kind missed its lab check for levels, sites and ionisation energies, and passed it for the type of doping. The levels were measured by tunnelling in Mo and W dichalcogenides on substrates, while these sheets are free, and are themselves uncertain by 0.1 to 0.35 eV. With spin–orbit shifts added, HSE06's one-electron levels missed 21 measured depths by 0.30 eV on average (14% of the gap, against a mark of 10%), mostly by being shallower, and ordered 87% of clearly different pairs rightly. Its charge transition levels missed 12 by 0.29 eV (15%), the screened hybrid's by 0.27 (14%), and both ordered only 55% rightly. HSE06 had the measured type of doping in 24 of 26 cases, and the site, shape or spin in 10 of 14, some of them measured on thicker crystals, and two hosts' ionisation energies missed by 3% on average. Before doubtful measurements were set aside those were 25 of 29, 10 of 15 and, for three hosts, 6%. No formation energy was checked against a measurement. In r²SCAN+rVV10, and mostly in Mo and W dichalcogenides, a cell about twice as large moved formation energies and levels by 0.02 eV on average (under 1% of the mean energy or gap), though a shallow carrier's can move by 0.2. In that functional VASP repeated 49 formation energies to 0.02 eV on average (0.7% of their mean size), and 99 levels to under 0.01 eV (0.3% of the gap). In 59 cases from across this kind, a search with three times the starts found an HSE06 state that was over 0.1 eV lower (4% of a typical gap) at 10 of 195 charges, by up to 0.85 eV, though at none in a Mo or W dichalcogenide.", "definitions": "A defect counts as named while its guests stay near their sites and no other atom leaves its own by most of a bond. Other defects of the same atoms, such as swaps, weren't searched in full. Charge transition levels are thermodynamic, between the lowest shapes and spins found at each charge, and include the weakly screened energy of charging a sheet in vacuum. Of the band gaps, only the screened hybrid's and G₀W₀'s have that energy too, so a level just beyond another method's edge (a negative depth) can be inside a free sheet's gap. The screened hybrid's depths can be a few tenths of an eV too large, as its gap is mostly wider than G₀W₀'s and lacks spin–orbit coupling. A substrate or a dielectric would narrow the gap, and make donors and acceptors shallower. A carrier spreads over the cell if its mean weight on the outer half of the atoms is over 60% of that on all. A charge that is only such a carrier isn't counted, and a method that doesn't hold a charge has no value for its levels. A defect that is positive at mid-gap acts as a donor, and one that is negative as an acceptor, while a neutral one may still be a deep trap. There two charges are given where a level lies within 0.1 eV, and a neutral defect's spread carrier counts as given up. The screening length is 2π times the in-plane polarisability. One-electron levels are Kohn–Sham eigenvalues above that method's valence band, aligned by the far atoms with no charge correction. They're among the ten bands on either side of the last filled one, less those that spread over the cell. Without spin or spin–orbit coupling each holds two electrons. HSE06's solid reservoirs have r²SCAN+rVV10's cells, which are scaled to its own minimum unless they hold layers, chains or molecules. In a limit that is rich in one of the host's elements, the monolayer sets the other's, and no further compound is considered. A method in which the monolayer is unstable against its elements has no such limits. Heights count from the bent sheet, and nearest atoms are in Å from the defect's middle, with z along the normal. Moments are Hirshfeld's. A small v is a vacancy.", "notes": ["The functionals differ over magnetic metals, and HSE06 suits them least, so formation energies from metallic Co are less sure, though the levels don't rest on that. In HSE06, r²SCAN+rVV10 and rev-vdW-DF2 that metal has 2.0, 1.7 and 1.6 μB, and a cohesion of 3.2, 4.9 and 5.2 eV an atom.", "Co_i(-1) is counted, in r²SCAN+rVV10 and the runs that start from it, with a net spin of 0 μB.", "Co_i(-1) has another spin within 0.05 eV in HSE06, so its spin is undecided.", "Co_i(-2) has another spin within 0.05 eV in HSE06, so its spin is undecided.", "In the screened hybrid the charge -1 is stable over less than 0.15 eV, which is within the method's error."], "host_values": {"lattice_constants_Å": {"HSE06": [3.512], "r²SCAN+rVV10": [3.54], "rev-vdW-DF2": [3.538]}, "bonds_in_HSE06_Å": {"Mo–Te": [2.7]}, "band_gap_eV": {"HSE06": 1.57, "screened hybrid": 1.9, "r²SCAN+rVV10": 1.17, "rev-vdW-DF2": 1.11, "r²SCAN+rVV10 with spin–orbit coupling": 1.04, "G₀W₀ from r²SCAN, on HSE06's structure": 1.67}, "valence_band_from_the_vacuum_eV": {"HSE06": -5.22, "screened hybrid": -5.4, "r²SCAN+rVV10": -5.08, "rev-vdW-DF2": -5.08, "r²SCAN+rVV10 with spin–orbit coupling": -4.95}, "static_screening_length_in_r²SCAN+rVV10_Å": 67.6, "carriers_trapped_by_the_perfect_sheet": {"about": "In the same cells and methods, the sheet with no defect was searched for a pair of holes or of electrons that traps itself, from joined atoms and broken bonds, and in HSE06 for a single carrier, from a few distortions. A positive depth means that they are lower trapped than in the band, and a negative one that the state is metastable. No barrier to trapping was calculated, and none of this was checked against a measurement.", "states": [{"carriers": "an electron", "structure_in_HSE06": "No bond is made or broken. The largest moment is 0.78 μB, on Mo.", "transition": "(0/-1)", "below_the_conduction_band_eV": {"HSE06": -0.06, "screened hybrid": 0.02}}, {"carriers": "two electrons", "structure_in_HSE06": "No bond is made or broken. The largest moment is 0.80 μB, on Mo.", "transition": "(0/-2)", "below_the_conduction_band_eV": {"HSE06": -0.33, "screened hybrid": -0.24}}]}, "formation_energy_eV_per_formula_unit": {"HSE06": -1.0, "r²SCAN+rVV10": -0.66, "rev-vdW-DF2": -0.53}}, "formation_energy_when_neutral_eV": {"from hcp Co": {"HSE06": 1.44, "r²SCAN+rVV10": 1.44, "rev-vdW-DF2": 1.28}}, "energy_released_as_the_free_neutral_atom_joins_the_sheet_eV": {"HSE06": 1.79, "r²SCAN+rVV10": 3.45, "rev-vdW-DF2": 3.89}, "charge_with_the_Fermi_level_at_mid_gap": {"HSE06": "0", "screened hybrid": "0", "r²SCAN+rVV10": "0", "rev-vdW-DF2": "0"}, "charges_stable_within_the_gap": {"HSE06": [1, 0, -1], "screened hybrid": [1, 0, -1]}, "charge_transition_levels": [{"transition": "(+2/+1)", "from_the_vacuum_eV": {"HSE06": -5.65, "screened hybrid": -5.57, "r²SCAN+rVV10": -5.66, "rev-vdW-DF2": -5.77, "r²SCAN+rVV10 with spin–orbit coupling": -5.62}, "above_the_valence_band_eV": {"HSE06": -0.43, "screened hybrid": -0.17, "r²SCAN+rVV10": -0.58, "rev-vdW-DF2": -0.69, "r²SCAN+rVV10 with spin–orbit coupling": -0.68}, "below_the_conduction_band_eV": {"HSE06": 2.0, "screened hybrid": 2.07, "r²SCAN+rVV10": 1.76, "rev-vdW-DF2": 1.8, "r²SCAN+rVV10 with spin–orbit coupling": 1.72}}, {"transition": "(+1/0)", "from_the_vacuum_eV": {"HSE06": -4.83, "screened hybrid": -4.91, "r²SCAN+rVV10": -4.93, "rev-vdW-DF2": -5.04, "r²SCAN+rVV10 with spin–orbit coupling": -4.91}, "above_the_valence_band_eV": {"HSE06": 0.38, "screened hybrid": 0.49, "r²SCAN+rVV10": 0.15, "rev-vdW-DF2": 0.04, "r²SCAN+rVV10 with spin–orbit coupling": 0.04}, "below_the_conduction_band_eV": {"HSE06": 1.19, "screened hybrid": 1.42, "r²SCAN+rVV10": 1.03, "rev-vdW-DF2": 1.06, "r²SCAN+rVV10 with spin–orbit coupling": 1.0}}, {"transition": "(0/-1)", "caution": "Some of these results are doubtful; see the notes after them.", "from_the_vacuum_eV": {"HSE06": -3.9, "screened hybrid": -3.64, "r²SCAN+rVV10": -4.15, "rev-vdW-DF2": -4.3, "r²SCAN+rVV10 with spin–orbit coupling": -4.13}, "above_the_valence_band_eV": {"HSE06": 1.31, "screened hybrid": 1.76, "r²SCAN+rVV10": 0.93, "rev-vdW-DF2": 0.78, "r²SCAN+rVV10 with spin–orbit coupling": 0.81}, "below_the_conduction_band_eV": {"HSE06": 0.26, "screened hybrid": 0.15, "r²SCAN+rVV10": 0.24, "rev-vdW-DF2": 0.33, "r²SCAN+rVV10 with spin–orbit coupling": 0.22}, "notes_on_the_results": {"caution": ["In the screened hybrid the perfect sheet's own level for trapped electrons is deeper than this one or within 0.2 eV of it, so in this step the defect holds them little better, if at all. At the charge -1, r²SCAN+rVV10 has another shape or spin than HSE06, and rev-vdW-DF2 starts from that."]}}, {"transition": "(-1/-2)", "caution": "Some of these results are doubtful; see the notes after them.", "from_the_vacuum_eV": {"HSE06": -3.28, "screened hybrid": -3.4, "r²SCAN+rVV10": -3.02, "rev-vdW-DF2": -2.82, "r²SCAN+rVV10 with spin–orbit coupling": -3.0}, "above_the_valence_band_eV": {"HSE06": 1.94, "screened hybrid": 2.0, "r²SCAN+rVV10": 2.05, "rev-vdW-DF2": 2.26, "r²SCAN+rVV10 with spin–orbit coupling": 1.94}, "below_the_conduction_band_eV": {"HSE06": -0.37, "screened hybrid": -0.09, "r²SCAN+rVV10": -0.88, "rev-vdW-DF2": -1.15, "r²SCAN+rVV10 with spin–orbit coupling": -0.91}, "notes_on_the_results": {"caution": ["In HSE06 and the screened hybrid the perfect sheet's own level for trapped electrons is deeper than this one or within 0.2 eV of it, so in this step the defect holds them little better, if at all. At the charge -1, r²SCAN+rVV10 has another shape or spin than HSE06, and rev-vdW-DF2 starts from that. At the charge -2 the carrier is lower when spread over the cell in r²SCAN+rVV10, where a higher state that holds it is counted."]}}], "agreement_of_the_methods": "HSE06, r²SCAN+rVV10 and rev-vdW-DF2 agree on the sign of the formation energy from the elements, and span 0.16 eV, or 11% of the largest. HSE06, screened hybrid, r²SCAN+rVV10 and rev-vdW-DF2 agree on its charge at mid-gap. From the vacuum, the 4 functionals' (+2/+1) levels span 0.20 eV, or 13% of HSE06's gap. From the vacuum, the 4 functionals' (+1/0) levels span 0.21 eV, or 13% of HSE06's gap. From the vacuum, the 4 functionals' (0/-1) levels span 0.66 eV, or 42% of HSE06's gap. From the vacuum, the 4 functionals' (-1/-2) levels span 0.58 eV, or 37% of HSE06's gap.", "states": [{"charge": 2, "method": "HSE06", "net_spin_μB": 3, "structure": "One Co lies in the sheet's middle plane, in a hollow, with 3 Mo at 2.39 Å and 6 Te at 2.68 Å.", "largest_moments_μB": ["Co 1.77", "Mo 0.35", "Mo 0.34", "Mo 0.34"], "Bader_charges_e": ["Co +0.05"], "one_electron_levels_in_the_gap_eV": {"HSE06": ["0.80 (×2): up, empty, 64% on Mo, 25% on Te, 11% on Co", "1.57: up, empty, 67% on Mo, 32% on Te", "0.53: down, empty, 59% on Mo, 32% on Te, 9% on Co", "1.26 (×2): down, empty, 69% on Mo, 22% on Te, 9% on Co", "1.31 (×2): down, empty, 42% on Co, 36% on Mo, 21% on Te"], "r²SCAN+rVV10 with spin–orbit coupling": ["0.17: empty", "0.21: empty", "0.24: empty", "0.44: empty", "0.50: empty", "0.79 (×2): empty"]}, "charge_correction_eV": 2.59, "nearest_atoms": ["Co 0.00 0.00 -0.01", "Mo 2.07 -1.19 -0.01", "Mo 0.00 2.39 -0.01", "Mo -2.07 -1.19 -0.01", "Te 1.78 1.03 -1.74", "Te 0.00 -2.05 -1.74", "Te 1.77 1.03 1.72", "Te 0.00 -2.05 1.73", "Te -1.78 1.03 -1.74", "Te -1.78 1.03 1.72", "Mo 0.00 -4.12 0.00", "Mo 3.56 2.06 0.00", "Mo -3.57 2.06 -0.01"], "next_states_found": [{"higher_by_eV": {"HSE06": 0.1}, "net_spin_μB": 1, "structure": "One Co lies in the sheet's middle plane, in a hollow, with 3 Mo at 2.40 Å and 6 Te at 2.67 Å. Of the host's atoms, these have drawn together: Mo–Mo from 3.51 to 3.15 Å (×2)."}]}, {"charge": 1, "method": "HSE06", "net_spin_μB": 2, "structure": "One Co lies in the sheet's middle plane, in a hollow, with 3 Mo at 2.36 Å and 6 Te at 2.70 Å.", "largest_moments_μB": ["Co 1.80"], "Bader_charges_e": ["Co +0.07"], "one_electron_levels_in_the_gap_eV": {"HSE06": ["0.13: up, filled, 64% on Mo, 31% on Te, 6% on Co", "1.09 (×2): up, empty, 68% on Mo, 23% on Te, 10% on Co", "0.11: down, filled, 63% on Mo, 30% on Te, 8% on Co", "1.31 (×2): down, empty, 68% on Mo, 20% on Te, 12% on Co", "1.48 (×2): down, empty, 41% on Co, 35% on Mo, 23% on Te"], "r²SCAN+rVV10 with spin–orbit coupling": ["0.04: filled", "0.38: empty", "0.63: empty", "0.70: empty", "0.73: empty", "0.93 (×2): empty"]}, "charge_correction_eV": 0.66, "nearest_atoms": ["Co 0.00 0.00 -0.01", "Mo 0.00 2.36 0.00", "Mo -2.04 -1.18 0.00", "Mo 2.05 -1.18 0.00", "Te 1.79 1.03 -1.74", "Te 0.00 -2.07 -1.73", "Te -1.79 1.03 -1.74", "Te 1.79 1.03 1.73", "Te 0.00 -2.07 1.73", "Te -1.79 1.03 1.73", "Mo -3.57 2.06 0.00", "Mo 3.57 2.06 0.00", "Mo 0.00 -4.13 0.00"], "next_states_found": [{"higher_by_eV": {"HSE06": 0.19}, "net_spin_μB": 4, "structure": "One Co lies in the sheet's middle plane, in a hollow, with 3 Mo at 2.42 Å and 6 Te at 2.66 (×4) and 2.71 (×2) Å. Of the host's atoms, these have drawn together: Mo–Mo from 3.51 to 3.15 Å (×2)."}, {"higher_by_eV": {"HSE06": 0.52}, "net_spin_μB": 0, "structure": "One Co lies 0.13 Å from the sheet's middle plane, in a hollow, with 3 Mo at 2.38 Å and 6 Te at 2.59 (×3) and 2.71 (×3) Å."}]}, {"charge": 0, "method": "HSE06", "net_spin_μB": 1, "structure": "One Co lies 0.41 Å from the sheet's middle plane, in a hollow, with 3 Mo at 2.35 and 2.37 (×2) Å and 6 Te at 2.53 (×3), 2.87 and 2.94 (×2) Å.", "largest_moments_μB": ["Co 1.26", "Mo -0.26", "Mo -0.08", "Mo -0.08", "Mo 0.05"], "Bader_charges_e": ["Co -0.05"], "one_electron_levels_in_the_gap_eV": {"HSE06": ["0.24: up, filled, 61% on Mo, 32% on Te, 7% on Co", "1.39 (×2): up, empty, 74% on Mo, 20% on Te, 6% on Co", "0.10: down, filled, 57% on Mo, 30% on Te, 13% on Co", "1.49: down, empty, 77% on Mo, 17% on Te, 6% on Co"], "r²SCAN+rVV10 with spin–orbit coupling": ["0.08: filled", "0.12: filled", "0.79: empty", "0.94 (×2): empty"]}, "nearest_atoms": ["Co 0.00 0.00 -0.48", "Mo 2.00 -1.15 -0.04", "Mo 0.02 2.34 -0.09", "Mo -2.02 -1.19 -0.09", "Te 1.82 1.10 -1.85", "Te -0.04 -2.13 -1.85", "Te -1.83 1.06 -1.88", "Te -1.73 1.00 1.59", "Te 1.75 1.03 1.64", "Te -0.01 -2.03 1.64", "Mo -3.57 2.06 -0.06", "Mo 3.58 2.06 -0.04", "Mo 0.01 -4.13 -0.04"], "next_states_found": [{"higher_by_eV": {"HSE06": 0.14}, "net_spin_μB": 3, "structure": "One Co lies in the sheet's middle plane, in a hollow, with 3 Mo at 2.39 (×2) and 2.41 Å and 6 Te at 2.65 (×2) and 2.71 (×4) Å."}, {"higher_by_eV": {"HSE06": 0.19}, "net_spin_μB": 5, "structure": "One Co lies in the sheet's middle plane, in a hollow, with 3 Mo at 2.45 Å and 6 Te at 2.67 Å."}]}, {"charge": -1, "method": "HSE06", "net_spin_μB": 4, "structure": "One Co lies in the sheet's middle plane, in a hollow, with 3 Mo at 2.42 Å and 6 Te at 2.67 Å.", "largest_moments_μB": ["Co 2.12", "Mo 0.48", "Mo 0.48", "Mo 0.47", "Mo 0.29", "Mo 0.28", "Mo 0.28"], "Bader_charges_e": ["Co +0.15"], "one_electron_levels_in_the_gap_eV": {"HSE06": ["0.12: up, filled, 66% on Mo, 30% on Te", "0.63 (×2): up, filled, 67% on Mo, 24% on Te, 8% on Co", "0.63: down, filled, 60% on Mo, 32% on Te, 8% on Co"], "r²SCAN+rVV10 with spin–orbit coupling": ["0.19 (×4): filled", "0.36 (×2): filled"]}, "charge_correction_eV": 0.63, "nearest_atoms": ["Co 0.00 0.00 0.00", "Mo 0.00 2.42 0.00", "Mo -2.10 -1.21 0.00", "Mo 2.10 -1.21 0.00", "Te 1.78 1.02 1.71", "Te 1.78 1.02 -1.71", "Te 0.00 -2.05 -1.71", "Te 0.00 -2.05 1.71", "Te -1.78 1.03 -1.71", "Te -1.78 1.03 1.71", "Mo 3.57 2.06 0.00", "Mo 0.00 -4.12 0.00", "Mo -3.57 2.06 0.00"], "next_states_found": [{"higher_by_eV": {"HSE06": 0.05}, "net_spin_μB": 2, "structure": "One Co lies 0.29 Å from the sheet's middle plane, in a hollow, with 3 Mo at 2.40 Å and 6 Te at 2.55 (×3), 2.77 and 2.84 (×2) Å."}, {"higher_by_eV": {"HSE06": 0.07}, "net_spin_μB": 0, "structure": "One Co lies 0.52 Å from the sheet's middle plane, in a hollow, with 3 Mo at 2.36 Å and 6 Te at 2.48 (×3) and 2.98 (×3) Å."}]}, {"charge": -2, "method": "HSE06", "net_spin_μB": 3, "structure": "One Co lies in the sheet's middle plane, in a hollow, with 3 Mo at 2.43 Å and 6 Te at 2.65 (×5) and 2.66 Å.", "largest_moments_μB": ["Co 1.62", "Mo 0.58", "Mo 0.50", "Mo 0.48", "Mo 0.14", "Mo -0.13", "Mo 0.13"], "Bader_charges_e": ["Co +0.01"], "one_electron_levels_in_the_gap_eV": {"HSE06": ["0.37: up, filled, 64% on Mo, 31% on Te, 5% on Co", "0.84 (×2): up, filled, 72% on Mo, 21% on Te, 6% on Co", "0.24: down, filled, 39% on Co, 32% on Mo, 29% on Te", "0.64: down, filled, 56% on Mo, 29% on Te, 14% on Co"], "r²SCAN+rVV10 with spin–orbit coupling": ["0.35: filled", "0.48: filled", "0.61: filled", "0.77 (×2): filled"]}, "charge_correction_eV": 2.56, "nearest_atoms": ["Co 0.00 0.00 -0.01", "Mo 0.01 2.43 0.00", "Mo -2.09 -1.23 0.00", "Mo 2.10 -1.22 0.00", "Te -1.75 1.01 -1.71", "Te 1.76 1.03 -1.69", "Te -1.75 1.01 1.71", "Te -0.01 -2.05 -1.69", "Te 1.76 1.03 1.69", "Te -0.01 -2.05 1.69", "Mo -3.56 2.05 0.00", "Mo 3.58 2.06 0.00", "Mo 0.00 -4.14 0.00"], "next_states_found": [{"higher_by_eV": {"HSE06": 0.01}, "net_spin_μB": 1, "structure": "One Mo lies in the sheet's middle plane, in a hollow, with 2 Mo at 2.59 Å, 1 Co at 2.61 Å and 6 Te at 2.68 (×2), 2.70 (×2) and 2.81 (×2) Å. One Co lies 1.27 Å sideways from a site of Mo, with 4 Te at 2.56 (×2) and 2.67 (×2) Å and 3 Mo at 2.61, 2.67 and 2.83 Å. From it, that site's other neighbours are 2 Te at 3.82 Å. Its moments are opposed (a broken-symmetry state), so this isn't a true gap between multiplets."}, {"higher_by_eV": {"HSE06": 0.02}, "net_spin_μB": 3, "structure": "One Mo lies in the sheet's middle plane, in a hollow, with 2 Mo at 2.60 and 2.62 Å, 6 Te at 2.68 (×2), 2.70 (×2) and 2.82 (×2) Å and 1 Co at 2.69 Å. One Co lies in the sheet's middle plane, in a hollow, with 6 Te at 2.60 (×2), 2.63 (×2) and 3.09 (×2) Å and 3 Mo at 2.62, 2.66 and 2.69 Å. A site of Mo is empty, and around it Te–Te is 3.49 (×2), 3.56, 3.67 (×2), 3.78 (×2) and 3.88 (×2) Å, against 3.51 and 3.57 Å in the perfect sheet. Its moments are opposed (a broken-symmetry state), so this isn't a true gap between multiplets."}]}], "lowest_neutral_shapes_of_the_search": [{"method": "r²SCAN+rVV10, roughly, in the small cell", "above_the_lowest_eV": 0.0, "net_spin_μB": 1, "structure": "One Co lies 0.35 Å from the sheet's middle plane, in a hollow, with 3 Mo at 2.35 (×2) and 2.38 Å and 6 Te at 2.54 (×2), 2.56, 2.84, 2.90 and 2.94 Å."}, {"method": "r²SCAN+rVV10, roughly, in the small cell", "above_the_lowest_eV": 0.34, "net_spin_μB": 3, "structure": "One Co lies in the sheet's middle plane, in a hollow, with 3 Mo at 2.42 Å and 6 Te at 2.66 (×4) and 2.68 (×2) Å."}, {"method": "r²SCAN+rVV10, roughly, in the small cell", "above_the_lowest_eV": 0.75, "net_spin_μB": 1, "structure": "One Mo lies in the sheet's middle plane, with 1 Co at 2.38 Å, 2 Mo at 2.62 and 2.65 Å and 6 Te at 2.70 (×2), 2.75 (×2) and 2.91 (×2) Å. One Co lies 1.21 Å sideways from a site of Mo, with 3 Mo at 2.38, 2.72 and 2.81 Å and 4 Te at 2.46 (×2) and 2.58 (×2) Å. From it, that site's other neighbours are 2 Te at 3.88 Å."}, {"method": "r²SCAN+rVV10, roughly, in the small cell", "above_the_lowest_eV": 1.17, "net_spin_μB": 1, "structure": "One Mo lies 0.24 Å from the sheet's middle plane, in a hollow, with 1 Co at 2.37 Å, 2 Mo at 2.61 Å and 6 Te at 2.70 (×2), 2.77 (×2), 2.90 and 2.93 Å. One Co lies 0.62 Å along the normal and 0.59 Å sideways from a site of Mo, with 3 Mo at 2.37 and 3.10 (×2) Å and 4 Te at 2.43, 2.46 and 2.59 (×2) Å. From it, that site's other neighbours are 2 Te at 3.75 Å."}], "run_times": ["r²SCAN+rVV10 single point in our DFT code (36 atoms): 14 s on 4 vCPUs (AMD EPYC).", "r²SCAN+rVV10 rough relaxations of the search, up to eight in turn, in our DFT code, 22 runs (37 atoms): 42 to 2,548 s each on 4 vCPUs (AMD EPYC, Intel Xeon).", "relaxations with a learned potential, and not DFT (37 atoms): 13 s on one shared H100.", "relaxations with the learned potential PET-MAD, and not DFT (37 atoms): 93 s on 16 vCPUs (AMD EPYC).", "r²SCAN+rVV10 single point in our DFT code, 7 runs (108 to 109 atoms): 46 to 288 s each on 16 vCPUs (AMD EPYC, Intel Xeon).", "r²SCAN+rVV10 relaxation in our DFT code, 20 runs (109 atoms): 89 to 1,439 s each on 16 vCPUs (AMD EPYC, Intel Xeon).", "HSE06 single point in our DFT code (108 atoms): 14 s on one H100.", "HSE06 relaxation in our DFT code, 23 runs (109 atoms): 13 to 85 s each on one H200.", "HSE06 relaxation in our DFT code (109 atoms): 40 s on one H100.", "HSE06 search for a lower electronic state in our DFT code, 3 runs (109 atoms): 54 to 76 s each on one H200.", "r²SCAN+rVV10 search for a lower electronic state in our DFT code, 3 runs (109 atoms): 492 to 754 s each on 16 vCPUs (AMD EPYC).", "screened hybrid single point in our DFT code (108 atoms): 43 s on one H200.", "screened hybrid single point with a search for a lower electronic state in our DFT code, 5 runs (109 atoms): 156 to 330 s each on one H200.", "rev-vdW-DF2 single point in our DFT code (108 atoms): 26 s on 16 vCPUs (AMD EPYC).", "rev-vdW-DF2 relaxation with a search for a lower electronic state in our DFT code, 5 runs (109 atoms): 92 to 571 s each on 16 vCPUs (AMD EPYC, Intel Xeon).", "r²SCAN+rVV10 spin–orbit single point in our DFT code (108 atoms): 17 s on one H100.", "r²SCAN+rVV10 spin–orbit single point with a search for a lower electronic state in our DFT code, 5 runs (109 atoms): 27 to 217 s each on one H200.", "HSE06 search for a lower electronic state in our DFT code, 2 runs (109 atoms): 193 to 295 s each on one H100.", "r²SCAN+rVV10 search for a lower electronic state in our DFT code, in which at least one calculation stopped for want of memory, 3 runs (109 atoms): 377 to 1,486 s each on 16 vCPUs (Intel Xeon).", "r²SCAN+rVV10 search for a lower electronic state in our DFT code (109 atoms): 120 s on one H100.", "HSE06 search for a lower electronic state in our DFT code, 2 runs (109 atoms): 2,932 to 8,380 s each on 32 vCPUs (AMD EPYC, Intel Xeon).", "r²SCAN+rVV10 search for a lower electronic state in our DFT code, 2 runs (109 atoms): 30 to 53 s each on one H200."]}